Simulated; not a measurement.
{"material": "amorphous SiO₂/largely crystalline HfO₂ with an oxide layer of 75% V and 25% Be", "family": "dipole layers between amorphous silica and largely crystalline hafnia", "design": {"dopant": "Be", "codopant": "V", "share": 75}, "added_cations_1e14_per_cm2": {"Be": 1.81, "V": 5.44}, "method": "Learned potentials made this structure. NEP89 quenched the two films, and PET-MAD relaxed them, and then, with every mass set to 25 u, melted the middle of the stack at 5000 K, held it at 3200 K for 4.5 ps, cooled it to 1400 K in 9 ps and then to 100 K, and relaxed it. r²SCAN at 500 eV (PAW, Γ point, dipole correction) then relaxed it for up to 12 steps, towards 0.12 eV/Å. Atoms tagged 0 stayed where the potentials put them, and those tagged 2 moved as one body. The undoped stacks' and crystalline oxides' values were calculated beforehand in the DFT code, with the same PAW files. A threshold shift is the vacuum step of a blank, which is the same stack with a layer of HfO₂, less this stack's.", "check_against_measurements": "This method missed its check: for six elements, differences between mean shifts were 0.32 V off, where 0.25 was allowed and predicting no change gives 0.44. That supports a large change's direction, and not its size. The other quantities are unchecked. No measured shift was compared for Be. No measured shift was compared for V.", "limits": "There is no silicon channel, gate metal or fixed charge, and the layer was put at the interface by hand. The potentials have no explicit long-range electrostatics. PET-MAD's energies favour large dipoles more than r²SCAN's do, so it probably exaggerates differences between layers. The slab's free faces can set its gap. The melt's height is fixed by an assumed volume for each oxide, which the added thickness mostly repeats.", "note": "This is one small glass. Its step scatters from glass to glass by 0.6 to 1.2 V, depending on the layer, so only the mean of many is a prediction. A state's shares are as the DFT code divides it among the atoms, and another division would give other shares.", "zero_of_the_shifts": "The blank only adds HfO₂ to HfO₂, which should shift nothing, yet its vacuum step lies 0.26 ± 0.05 V from that of the stack with no layer, for an unknown cause. So the zero of these shifts is unsure by about that much, and those from the blank were mostly more negative than the measured ones.", "threshold_shift_of_all_cells_V": {"mean": 0.0, "standard_error": 0.072, "cells": 127, "mean_from_the_stack_with_no_layer": 0.265}, "r2SCAN": {"vacuum_step_hafnia_less_silica_eV": -1.255, "slab_gap_eV": 2.028, "highest_filled_state_shares": {"O": 0.93, "Si": 0.07, "Hf": 0.0, "Be": 0.0, "V": 0.0}, "lowest_empty_state_shares": {"O": 0.26, "Si": 0.0, "Hf": 0.03, "Be": 0.0, "V": 0.72}, "threshold_shift_V": -0.127, "largest_force_left_eV_per_angstrom": 0.098, "dopants": {"Be": {"effective_coordination_number": 2.93, "oxygen_bond_angstrom": 1.534, "share_of_its_oxygens_on_Si": 0.17, "share_of_its_oxygens_on_Hf": 0.33}, "V": {"effective_coordination_number": 3.78, "oxygen_bond_angstrom": 1.715, "share_of_its_oxygens_on_Si": 0.17, "share_of_its_oxygens_on_Hf": 0.57}}, "Si_O_Si_bridges": 44, "oxygens_on_one_Si": 7, "O_O_bonds": 0}, "structure_from_the_learned_potentials": {"cell_angstrom": [10.5, 10.5, 30.0], "elements": "O O O O O O O O Si O Si O O O Si O Si O O Si O Si O O Si Si Si O O O Si O O O Si O Si O O O Si O O O O O O O O Si Si Si Si O Si O O O O Si O O Si O Si O Si O O O Si Si Hf O O Hf Hf O O O O Hf O O O O O Hf O Hf O O O O Hf O O Hf O Hf O Hf O O O O O O Hf O O O O Hf Hf Hf O Hf O O Hf O O O Hf O Hf O O O Hf Hf O O Hf O Hf O O O Hf O Hf O O O O O O O Be V V O O O Be O V O O O O O O O V V V", "tags": "0010101011011011001010000001111001010101011010001010001011110011101010112121222212122121111211212112121222112222121121221121221221221121111212111111111111111111111111111", "positions_angstrom": [[5.346, 7.885, 5.788], [6.791, 5.822, 6.189], [9.538, 1.22, 10.075], [0.037, 2.566, 7.004], [5.931, 6.17, 11.923], [3.437, 4.273, 8.423], [8.438, 5.657, 12.406], [1.665, 0.792, 6.036], [3.577, 8.817, 11.406], [4.999, 1.554, 12.477], [1.586, 2.216, 6.798], [7.257, 4.864, 10.159], [10.091, 7.595, 11.461], [2.336, 8.826, 7.535], [8.097, 1.209, 9.599], [1.644, 3.481, 10.098], [7.77, 0.373, 6.637], [4.191, 5.452, 6.165], [6.852, 1.565, 10.565], [1.474, 7.513, 8.011], [2.233, 1.812, 12.317], [8.383, 5.905, 6.458], [7.542, 0.557, 8.232], [5.347, 9.317, 7.985], [9.937, 8.491, 6.248], [5.214, 8.133, 9.099], [2.143, 9.734, 6.174], [0.224, 3.586, 12.392], [4.907, 8.538, 12.317], [3.866, 8.155, 9.957], [1.364, 1.204, 13.57], [5.153, 6.782, 8.184], [8.458, 3.424, 8.324], [1.772, 6.52, 18.704], [2.932, 2.97, 9.238], [3.441, 10.381, 11.136], [5.375, 6.476, 6.587], [7.635, 8.135, 12.464], [8.534, 5.994, 8.084], [2.206, 8.143, 11.949], [9.028, 3.075, 6.826], [1.642, 2.207, 18.78], [9.876, 4.771, 10.08], [8.937, 9.77, 6.338], [1.378, 5.667, 11.566], [9.098, 7.178, 5.712], [3.725, 9.862, 5.732], [1.899, 6.135, 7.231], [10.209, 0.984, 13.583], [8.52, 4.809, 9.194], [6.219, 7.765, 11.759], [2.922, 4.879, 6.992], [5.168, 9.394, 6.356], [10.449, 7.977, 7.703], [8.744, 1.506, 14.132], [0.84, 8.941, 5.469], [6.425, 8.153, 10.174], [1.453, 2.511, 14.64], [4.206, 9.001, 17.834], [0.648, 4.33, 11.001], [6.382, 10.398, 5.923], [2.355, 1.893, 8.185], [1.14, 7.2, 11.15], [3.942, 2.318, 10.29], [6.525, 1.974, 12.124], [8.192, 1.866, 6.129], [3.632, 1.4, 11.606], [2.261, 3.598, 6.2], [1.45, 7.292, 9.584], [8.988, 4.465, 5.974], [8.97, 7.199, 12.565], [7.068, 5.027, 11.766], [3.885, 2.472, 24.106], [1.585, 8.991, 16.052], [2.596, 4.225, 24.476], [2.717, 6.088, 20.39], [1.22, 4.224, 23.006], [0.098, 9.475, 22.709], [7.877, 5.968, 22.515], [7.872, 9.469, 22.514], [9.719, 7.407, 13.977], [3.882, 9.472, 24.106], [8.852, 3.152, 14.179], [5.351, 5.973, 22.708], [5.036, 7.722, 24.527], [7.029, 4.194, 20.894], [2.624, 9.473, 22.523], [0.003, 0.857, 19.31], [9.114, 7.829, 20.717], [5.443, 7.538, 19.055], [0.267, 0.733, 17.14], [7.842, 7.721, 24.467], [6.662, 0.667, 20.862], [1.93, 4.264, 20.835], [1.219, 7.725, 23.007], [6.947, 8.92, 18.616], [2.591, 0.723, 24.477], [7.773, 2.258, 20.33], [1.36, 7.741, 20.858], [3.888, 5.972, 24.104], [9.156, 0.671, 20.749], [6.471, 4.224, 23.001], [10.23, 3.286, 16.416], [10.282, 7.725, 24.531], [5.038, 4.223, 24.528], [2.594, 7.725, 24.479], [8.349, 1.124, 15.689], [6.936, 3.203, 18.602], [9.13, 9.472, 24.098], [2.628, 5.976, 22.522], [0.1, 2.475, 22.71], [5.346, 9.475, 22.711], [3.931, 7.957, 20.361], [9.132, 2.474, 24.099], [8.512, 2.676, 17.219], [7.915, 9.915, 17.109], [5.034, 0.724, 24.53], [2.814, 2.384, 20.387], [7.84, 0.725, 24.463], [10.281, 0.724, 24.527], [0.026, 7.578, 19.242], [7.9, 0.967, 18.278], [7.843, 4.226, 24.476], [6.771, 5.907, 18.787], [6.464, 0.724, 22.998], [7.874, 2.482, 22.515], [7.971, 9.494, 20.367], [0.103, 5.976, 22.714], [10.285, 4.222, 24.529], [1.358, 0.748, 20.887], [1.217, 0.724, 23.005], [9.132, 5.972, 24.101], [1.592, 9.66, 18.808], [6.605, 7.681, 20.818], [6.466, 7.724, 22.997], [5.492, 7.068, 16.872], [2.839, 9.605, 20.457], [9.612, 5.832, 19.332], [5.949, 5.469, 14.67], [2.626, 2.47, 22.524], [7.992, 6.035, 20.405], [5.348, 2.475, 22.71], [1.588, 2.779, 16.808], [4.486, 5.709, 19.539], [6.257, 9.626, 16.009], [0.126, 6.767, 16.936], [9.321, 8.934, 16.068], [7.984, 6.691, 16.051], [6.681, 3.577, 12.333], [4.408, 3.224, 19.477], [2.496, 9.251, 14.799], [0.024, 3.692, 14.147], [4.9, 8.62, 16.334], [3.899, 0.677, 20.338], [3.86, 8.567, 15.013], [0.244, 5.193, 14.578], [1.397, 5.841, 17.37], [5.144, 4.503, 17.166], [5.54, 4.299, 18.776], [2.094, 10.357, 13.914], [2.817, 0.923, 16.628], [9.474, 2.655, 19.115], [9.507, 9.428, 18.792], [7.538, 1.169, 13.109], [7.521, 4.132, 16.269], [2.102, 4.593, 16.927], [9.499, 7.308, 15.721], [6.485, 5.484, 16.144], [1.706, 10.266, 17.118]]}, "structure_after_r2SCAN": {"cell_angstrom": [10.5, 10.5, 30.0], "elements": "O O O O O O O O Si O Si O O O Si O Si O O Si O Si O O Si Si Si O O O Si O O O Si O Si O O O Si O O O O O O O O Si Si Si Si O Si O O O O Si O O Si O Si O Si O O O Si Si Hf O O Hf Hf O O O O Hf O O O O O Hf O Hf O O O O Hf O O Hf O Hf O Hf O O O O O O Hf O O O O Hf Hf Hf O Hf O O Hf O O O Hf O Hf O O O Hf Hf O O Hf O Hf O O O Hf O Hf O O O O O O O Be V V O O O Be O V O O O O O O O V V V", "tags": "0010101011011011001010000001111001010101011010001010001011110011101010112121222212122121111211212112121222112222121121221121221221221121111212111111111111111111111111111", "positions_angstrom": [[5.346, 7.885, 5.788], [6.791, 5.822, 6.189], [9.631, 1.16, 9.977], [0.037, 2.566, 7.004], [5.969, 6.187, 11.959], [3.437, 4.273, 8.423], [8.483, 5.712, 12.407], [1.665, 0.792, 6.036], [3.593, 8.846, 11.414], [5.087, 1.583, 12.456], [1.586, 2.216, 6.798], [7.269, 4.889, 10.17], [10.107, 7.652, 11.45], [2.336, 8.826, 7.535], [8.167, 1.182, 9.582], [1.663, 3.494, 10.118], [7.77, 0.373, 6.637], [4.191, 5.452, 6.165], [6.976, 1.592, 10.592], [1.474, 7.513, 8.011], [2.337, 1.896, 12.37], [8.383, 5.905, 6.458], [7.542, 0.557, 8.232], [5.347, 9.317, 7.985], [9.937, 8.491, 6.248], [5.214, 8.133, 9.099], [2.143, 9.734, 6.174], [0.246, 3.605, 12.41], [4.926, 8.552, 12.311], [3.871, 8.202, 9.956], [1.456, 1.299, 13.618], [5.153, 6.782, 8.184], [8.458, 3.424, 8.324], [1.834, 6.602, 18.767], [2.932, 2.97, 9.238], [3.46, 10.415, 11.189], [5.375, 6.476, 6.587], [7.649, 8.179, 12.459], [8.534, 5.994, 8.084], [2.222, 8.166, 11.948], [9.028, 3.075, 6.826], [1.712, 2.322, 18.834], [9.879, 4.757, 10.08], [8.937, 9.77, 6.338], [1.364, 5.697, 11.57], [9.098, 7.178, 5.712], [3.725, 9.862, 5.732], [1.899, 6.135, 7.231], [10.298, 1.081, 13.636], [8.52, 4.809, 9.194], [6.237, 7.779, 11.761], [2.922, 4.879, 6.992], [5.168, 9.394, 6.356], [10.449, 7.977, 7.703], [8.821, 1.569, 14.184], [0.84, 8.941, 5.469], [6.43, 8.137, 10.169], [1.538, 2.611, 14.678], [4.335, 9.099, 17.859], [0.656, 4.348, 11.01], [6.382, 10.398, 5.923], [2.355, 1.893, 8.185], [1.15, 7.233, 11.147], [3.967, 2.319, 10.271], [6.62, 2.004, 12.141], [8.192, 1.866, 6.129], [3.698, 1.438, 11.618], [2.261, 3.598, 6.2], [1.467, 7.294, 9.582], [8.988, 4.465, 5.974], [8.996, 7.261, 12.563], [7.117, 5.061, 11.782], [3.96, 2.591, 24.18], [1.688, 9.062, 16.104], [2.671, 4.344, 24.55], [2.797, 6.213, 20.456], [1.294, 4.343, 23.08], [0.172, 9.593, 22.783], [7.952, 6.086, 22.589], [7.947, 9.588, 22.589], [9.737, 7.497, 13.978], [3.957, 9.591, 24.18], [8.91, 3.215, 14.235], [5.425, 6.092, 22.782], [5.111, 7.841, 24.601], [7.08, 4.311, 20.955], [2.698, 9.591, 22.597], [0.088, 0.964, 19.37], [9.196, 7.945, 20.794], [5.525, 7.652, 19.112], [0.329, 0.806, 17.192], [7.916, 7.84, 24.541], [6.744, 0.777, 20.926], [2.008, 4.385, 20.904], [1.294, 7.844, 23.082], [7.046, 9.016, 18.679], [2.666, 0.841, 24.551], [7.85, 2.361, 20.392], [1.433, 7.851, 20.926], [3.962, 6.091, 24.178], [9.237, 0.777, 20.803], [6.546, 4.343, 23.075], [10.299, 3.368, 16.464], [10.357, 7.844, 24.605], [5.113, 4.342, 24.602], [2.668, 7.844, 24.553], [8.448, 1.189, 15.741], [7.019, 3.298, 18.68], [9.205, 9.591, 24.172], [2.702, 6.095, 22.596], [0.175, 2.594, 22.784], [5.421, 9.594, 22.785], [3.998, 8.09, 20.394], [9.207, 2.592, 24.173], [8.59, 2.762, 17.278], [8.038, 9.998, 17.176], [5.108, 0.843, 24.604], [2.877, 2.512, 20.452], [7.915, 0.844, 24.538], [10.355, 0.842, 24.602], [0.1, 7.678, 19.322], [7.988, 1.058, 18.338], [7.918, 4.345, 24.55], [6.855, 6.013, 18.862], [6.538, 0.843, 23.072], [7.949, 2.6, 22.589], [8.05, 9.605, 20.434], [0.178, 6.094, 22.789], [10.36, 4.341, 24.604], [1.427, 0.865, 20.956], [1.292, 0.843, 23.08], [9.207, 6.09, 24.175], [1.694, 9.774, 18.866], [6.675, 7.796, 20.883], [6.541, 7.843, 23.072], [5.611, 7.145, 16.916], [2.912, 9.736, 20.537], [9.676, 5.942, 19.404], [5.953, 5.5, 14.74], [2.7, 2.589, 22.598], [8.06, 6.151, 20.483], [5.422, 2.594, 22.784], [1.663, 2.873, 16.849], [4.563, 5.836, 19.614], [6.393, 9.695, 16.053], [0.216, 6.79, 16.929], [9.405, 8.96, 16.129], [8.079, 6.688, 16.041], [6.768, 3.605, 12.356], [4.493, 3.349, 19.586], [2.596, 9.345, 14.864], [0.076, 3.756, 14.172], [5.031, 8.704, 16.369], [3.962, 0.806, 20.405], [3.989, 8.708, 15.049], [0.27, 5.268, 14.576], [1.475, 5.921, 17.424], [5.229, 4.603, 17.28], [5.639, 4.411, 18.886], [2.175, 10.451, 13.981], [2.879, 1.014, 16.7], [9.549, 2.757, 19.174], [9.597, 9.528, 18.851], [7.626, 1.22, 13.151], [7.55, 4.165, 16.318], [2.187, 4.68, 16.962], [9.584, 7.341, 15.731], [6.54, 5.541, 16.193], [1.774, 10.347, 17.167]]}, "run_times": ["melt and quench of 2 cells with the learned potential PET-MAD, 64 runs (169 atoms): 3,076 to 5,686 s each on 4 vCPUs (AMD EPYC, Intel Xeon).", "r²SCAN relaxation, 127 runs (169 atoms): 107 to 1,197 s each on 16 vCPUs (AMD EPYC, Intel Xeon).", "HSE06 single point, 4 runs (169 atoms): 589 to 665 s each on 16 vCPUs (AMD EPYC)."]}